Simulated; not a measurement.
{"reaction": "SnMe3(acac) → SnMe2(acac) + Me", "what": "Loss of Me from (acetylacetonato)trimethyltin as a radical, in the gas", "ligands": {"Me": "methyl", "acac": "acetylacetonato"}, "about": "Each species is calculated as one uncharged molecule in vacuum, in its lowest form found, whatever its form in a real solid, liquid or vapour. Molecules are chosen to fill series, and some have never been made.", "series": ["Loss of Me from MMe3(acac) as a radical, in the gas", "Loss of Me from SnMe3Z as a radical, in the gas"], "method": {"program": "Our DFT code, in Gaussian basis sets, with all electrons and scalar relativity (X2C).", "structures": "Shapes, conformers and spins were searched with the learned potential OrbMol-v2. The lowest few of each spin were then relaxed in PBE0-D3(BJ), which also gave the harmonic vibrations. That used x2c-TZVPPall on C and H, and the energies' basis on other atoms.", "energies": "Single points on those structures, each with a search for lower electronic states, in x2c-TZVPPall (quadruple zeta from K on) with added diffuse functions, and with no counterpoise correction. Open shells are unrestricted, and so is a singlet where that lowers it. Each species has the spin that is lowest in ωB97M-V, which is the main method. ωB97M(2) is a double hybrid.", "CCSD(T)": "On restricted Hartree–Fock orbitals, in x2c-TZVPPall, plus MP2's change on going to x2c-QZVPPall with added diffuse functions. Hf to Hg instead have cc-pwCVTZ-PP and cc-pwCVQZ-PP, with core potentials. The valence is correlated, with any shells just under it, and the rest is frozen. It isn't extrapolated to a complete basis.", "ωB97M-V in PySCF": "A repeat in a second code, PySCF, on the same structures, in def2-TZVPPD, which has core potentials beyond Kr and otherwise no relativity.", "thermal_terms": "An ideal gas at 1 bar, of rigid rotors with PBE0-D3(BJ)'s unscaled harmonic vibrations. The entropy of modes under about 100 cm⁻¹ is damped by Grimme's formula. Only one conformer counts, so entropies and free energies of floppy molecules are rough. All the methods share these terms, and the spin–orbit shift.", "charges_and_bond_orders": "Intrinsic charges and spin populations come from our DFT code's own form of intrinsic atomic orbitals, and bond orders are Wiberg–Mayer indices in similar orbitals.", "spin_orbit_coupling": "Its shift is that of self-consistent two-component PBE0, in a triple-zeta basis with spin–orbit core potentials on heavy atoms. A light degenerate radical has its first-order lowering instead, and a free F, Cl or Br atom has its hydride's shift plus that lowering (an atom's from our DFT code's built-in PBE atom)."}, "check_against_measurements": "On 36 measured main-group bond enthalpies (nearly all to H, halogens or alkyls, and none of them to Ga or In), ωB97M-V is off by a mean of 10 kJ/mol (3.1%), and passes the marks that were set beforehand. Its changes between like molecules are 18% off, and 40 of the 40 clear ones have the right sign. The other methods' mean errors are PBE0-D3(BJ) 4.7% on 39, r²SCAN-D4 5.4% on 39, ωB97M(2) 3.3%, CCSD(T) 3.3% on 38. Cases that the two ωB97M functionals were probably fitted to don't count for those.", "check_of_the_search": "Of 139 random reactions that were searched again, with 2.5 times the effort and other random starts, 0 of 263 species and 2 of 32 saddles came out over 4 kJ/mol lower. The largest fall in a barrier was 41 kJ/mol (13%). The reaction enthalpies moved by a mean of 0.1 kJ/mol (0.04%). That leaves out 1 whose repeat hadn't ended.", "products_less_reactants": {"enthalpy_at_298_K_kJ_per_mol": {"ωB97M-V": 281.5, "PBE0-D3(BJ)": 268.9, "r²SCAN-D4": 249.3, "ωB97M(2)": 285.7, "CCSD(T)": 281.4, "ωB97M-V in PySCF": 280.7}, "agreement": "The 6 values agree on its sign. They span 36 kJ/mol, or 13% of ωB97M-V's.", "its_parts_kJ_per_mol": {"ωB97M-V electronic energy": 296.6, "spin–orbit shift": -0.1, "PBE0-D3(BJ) zero-point energy": -19.5, "heating to 298 K": 4.5}, "PBE0-D3(BJ)_entropy_at_298_K_J_per_mol_K": 160, "ωB97M-V_Gibbs_energy_at_1_bar_kJ_per_mol": {"298 K": 234, "500 K": 200, "700 K": 167}, "D3(BJ)_dispersion's_part_of_PBE0's_value_kJ_per_mol": 10.7}, "the_broken_bond_in_PBE0-D3(BJ)": {"ligand": "Me", "distances_Å": {"Sn–C": 2.159}, "bond_order": 0.81, "relaxed_force_constant_N_per_m": 201, "ligand's_intrinsic_charge_e": -0.33, "ligand's_Bader_charge_e": -0.42, "electronic_energy_to_part_the_unrelaxed_fragments_kJ_per_mol": 325, "their_relaxation_afterwards_kJ_per_mol": {"the rest": -9, "the ligand": -32}}, "ceilings_on_the_rate": {"method": "A rough ceiling, as no path was searched: the equilibrium constant, times the rate at which the two products would rejoin if every collision of hard spheres 5 Å across did so, and at most kT/h. A barrier to rejoining, a change of spin or the need to line up makes the real rate lower, perhaps by powers of ten. It's the forward rate alone, in the high-pressure limit, so a small molecule at a reactor's pressure can be far slower, and a surface far faster. The rates aren't checked against measurements, and an error of 10 kJ/mol changes one 8-fold at 300 °C. The methods share their entropies, whose error can be tenfold too, and isn't in the spread.", "200 °C": {"log10_of_the_rate_per_s": {"ωB97M-V": -12.6, "PBE0-D3(BJ)": -11.2, "r²SCAN-D4": -9.1, "ωB97M(2)": -13.1, "CCSD(T)": -12.6}, "spread_across_methods_in_powers_of_ten": 4.0, "in_ωB97M-V": {"set_by": "the products' parting", "ΔH_kJ_per_mol": 282, "log10_of_the_prefactor_of_exp(−ΔH/RT)_per_s": 18.5}}, "300 °C": {"log10_of_the_rate_per_s": {"ωB97M-V": -7.2, "PBE0-D3(BJ)": -6.0, "r²SCAN-D4": -4.3, "ωB97M(2)": -7.6, "CCSD(T)": -7.2}, "spread_across_methods_in_powers_of_ten": 3.3, "in_ωB97M-V": {"set_by": "the products' parting", "ΔH_kJ_per_mol": 281, "log10_of_the_prefactor_of_exp(−ΔH/RT)_per_s": 18.4}}, "400 °C": {"log10_of_the_rate_per_s": {"ωB97M-V": -3.4, "PBE0-D3(BJ)": -2.4, "r²SCAN-D4": -0.9, "ωB97M(2)": -3.7, "CCSD(T)": -3.4}, "spread_across_methods_in_powers_of_ten": 2.8, "in_ωB97M-V": {"set_by": "the products' parting", "ΔH_kJ_per_mol": 281, "log10_of_the_prefactor_of_exp(−ΔH/RT)_per_s": 18.4}}}, "species": [{"species": "SnMe3(acac)", "name": "(acetylacetonato)trimethyltin", "formula": "C8H16O2Sn", "spin": "singlet", "starts_relaxed": {"by the learned potential": 24, "by DFT, until clearly higher": 1}, "in_PBE0-D3(BJ)": {"bonds_to_the_centre": [{"ligand": "Me", "count": 1, "distances_Å": {"Sn–C": 2.159}, "bond_order": 0.81, "relaxed_force_constant_N_per_m": 201, "ligand's_intrinsic_charge_e": -0.33}, {"ligand": "Me", "count": 2, "distances_Å": {"Sn–C": 2.137}, "bond_order": 0.86, "relaxed_force_constant_N_per_m": 214, "ligand's_intrinsic_charge_e": -0.28}, {"ligand": "acac", "count": 1, "binds": "by 2 of its 2 possible donor atoms", "distances_Å": {"Sn–O": [2.101, 2.387]}, "sum_of_those_bonds'_orders": 0.69, "ligand's_intrinsic_charge_e": -0.52}], "angles_degrees": {"C–Sn–C": [107, 123], "C–Sn–O": [80, 81, 87, 112, 115, 163], "O–Sn–O": [76]}, "centre's_charge_e": {"intrinsic": 1.41, "Bader": 1.89}, "dipole_moment_D": 1.68, "highest_filled_level_eV": -6.66, "orbital_gap_eV": 5.47, "zero_point_energy_kJ_per_mol": 578.3, "entropy_at_298_K_J_per_mol_K": 554, "strongest_harmonic_infrared_bands_[cm⁻¹,km/mol]": [[790, 101], [1298, 80], [1443, 147], [1573, 552], [1679, 538]], "atoms_Å": "Sn 0.000 0.000 0.000; C 1.171 0.859 -1.597; H 1.149 0.207 -2.471; H 2.207 0.986 -1.282; H 0.766 1.834 -1.875; C 0.379 1.177 1.743; H 0.683 2.186 1.466; H -0.510 1.212 2.370; H 1.185 0.707 2.307; C -1.956 -0.316 -0.786; H -2.685 -0.310 0.021; H -1.976 -1.294 -1.268; H -2.198 0.448 -1.525; C 2.935 -3.232 0.355; C 1.669 -2.532 0.737; O 1.272 -1.668 -0.125; C 1.033 -2.858 1.919; C -0.224 -2.340 2.308; C -0.853 -2.842 3.577; O -0.861 -1.490 1.654; H 3.240 -3.969 1.095; H 3.730 -2.495 0.224; H 2.793 -3.723 -0.610; H 1.496 -3.603 2.550; H -1.870 -3.175 3.364; H -0.290 -3.651 4.037; H -0.929 -2.011 4.283"}}, {"species": "SnMe2(acac)", "name": "(acetylacetonato)dimethyltin", "formula": "C7H13O2Sn", "spin": "doublet", "⟨S²⟩_in_ωB97M-V": 0.754, "starts_relaxed": {"by the learned potential": 24, "by DFT, until clearly higher": 1}, "in_PBE0-D3(BJ)": {"bonds_to_the_centre": [{"ligand": "Me", "count": 1, "distances_Å": {"Sn–C": 2.208}, "bond_order": 0.83, "relaxed_force_constant_N_per_m": 145, "ligand's_intrinsic_charge_e": -0.27}, {"ligand": "Me", "count": 1, "distances_Å": {"Sn–C": 2.152}, "bond_order": 0.89, "relaxed_force_constant_N_per_m": 198, "ligand's_intrinsic_charge_e": -0.28}, {"ligand": "acac", "count": 1, "binds": "by 2 of its 2 possible donor atoms", "distances_Å": {"Sn–O": [2.134, 2.29]}, "sum_of_those_bonds'_orders": 0.79, "ligand's_intrinsic_charge_e": -0.48}], "angles_degrees": {"C–Sn–C": [109], "C–Sn–O": [85, 93, 97, 155], "O–Sn–O": [79]}, "centre's_charge_e": {"intrinsic": 1.04, "Bader": 1.45}, "centre's_intrinsic_spin_population": 0.64, "dipole_moment_D": 2.0, "highest_filled_level_eV": -4.86, "orbital_gap_eV": 2.72, "zero_point_energy_kJ_per_mol": 480.6, "entropy_at_298_K_J_per_mol_K": 520, "strongest_harmonic_infrared_bands_[cm⁻¹,km/mol]": [[1433, 187], [1472, 62], [1494, 56], [1575, 457], [1651, 610]], "atoms_Å": "Sn 0.000 0.000 0.000; C -2.083 0.509 0.527; H -2.495 -0.260 1.177; H -2.675 0.585 -0.384; H -2.048 1.466 1.049; C 0.954 1.748 -0.816; H 1.002 2.503 -0.029; H 0.383 2.141 -1.657; H 1.962 1.497 -1.141; C 0.914 0.149 4.327; C 1.141 -0.252 2.902; O 0.435 0.385 2.054; C 2.073 -1.240 2.609; C 2.459 -1.608 1.309; C 3.525 -2.649 1.133; O 1.983 -1.118 0.251; H 1.124 1.216 4.432; H -0.138 0.005 4.578; H 1.536 -0.412 5.021; H 2.576 -1.715 3.438; H 3.964 -2.964 2.078; H 4.304 -2.258 0.477; H 3.089 -3.516 0.632"}}, {"species": "Me", "name": "methyl radical", "formula": "CH3", "smiles": "[CH3]", "spin": "doublet", "⟨S²⟩_in_ωB97M-V": 0.753}], "run_times": ["search over shapes, conformers and spins, with the learned potential OrbMol-v2, 3 runs (4 to 27 atoms): 14 to 230 s each on 4 vCPUs (AMD EPYC).", "PBE0-D3(BJ) relaxations and vibrations, in our DFT code (27 atoms): 335 s on 16 vCPUs (AMD EPYC).", "single points in four functionals, with PBE0's charges and bond orders, in our DFT code (27 atoms): 188 s on 16 vCPUs (AMD EPYC).", "PBE0-D3(BJ) relaxations and vibrations, in our DFT code (23 atoms): 606 s on 8 vCPUs (AMD EPYC).", "single points in four functionals, with PBE0's charges and bond orders, in our DFT code (23 atoms): 220 s on 8 vCPUs (AMD EPYC).", "PBE0-D3(BJ) relaxations and vibrations, in our DFT code (4 atoms): 14 s on 4 vCPUs (Intel Xeon).", "single points in four functionals, with PBE0's charges and bond orders, in our DFT code (4 atoms): 15 s on 4 vCPUs (AMD EPYC).", "PBE0 single points without and with spin–orbit coupling, in our DFT code, 2 runs (23 to 27 atoms): 33 to 134 s each on 8 vCPUs (AMD EPYC).", "CCSD(T) in a triple-zeta basis, and MP2 in a quadruple-zeta one, in our DFT code, 2 runs (23 to 27 atoms): 41 to 57 s each on one H200.", "PBE0 single points without and with spin–orbit coupling, in our DFT code (4 atoms): 3 s on 4 vCPUs (AMD EPYC).", "CCSD(T) in a triple-zeta basis, and MP2 in a quadruple-zeta one, in our DFT code (4 atoms): 4 s on 4 vCPUs (AMD EPYC).", "PBE0-D3(BJ) single points of the two unrelaxed fragments, in our DFT code (23 atoms): 20 s on 8 vCPUs (AMD EPYC)."]}